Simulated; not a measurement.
{"formula": "Mg5PdIn4", "space_group": "P4/mmm", "property": "Bader charges", "method": {"name": "r²SCAN, with Bader's analysis of the density", "program": "our DFT code", "known_error": "In our tests on over 100 crystals, our DFT code's and VASP's mean charges of an element differed by 0.01 e in the median, and by about 0.3 e at most, in perchlorates, where our DFT code's match a calculation with all the electrons."}, "notes": ["Sites are numbered by element in the order of the structure's list, and are given only where an element's atoms differ by 0.05 e or more.", "A Bader charge is not an oxidation state: in a salt it's usually smaller, and in an alloy it also counts how the atoms share the space.", "Our own script averages the atoms' charges, and gives any maximum of the density on a bond between two like atoms of a non-metal or metalloid to those atoms.", "Electrons between the atoms, as in an electride, count as an atom's unless the density has a maximum there."], "caution": "The crystal's structure or ground state is in some doubt; see the notes after the results.", "structure": {"cell": {"a": 3.201, "c": 20.718}, "sites": [["Mg", "1a", 0, 0, 0], ["Mg", "2g", 0, 0, 0.2128], ["Mg", "2g", 0, 0, 0.4256], ["Pd", "1d", 0.5, 0.5, 0.5], ["In", "2h", 0.5, 0.5, 0.1066], ["In", "2h", 0.5, 0.5, 0.3181]], "relaxed_in": "r²SCAN", "starting_structure": "a calculated one from the Alexandria database"}, "values": {"mean_charges_e": {"Mg": 1.47, "Pd": -2.04, "In": -1.33}, "charges_of_unlike_sites_e": {"Mg1": 1.41, "Mg2": 1.43, "Mg3": 1.54, "In1": -1.41, "In2": -1.25}, "mean_basin_volumes_Å3": {"Mg": 7.5, "Pd": 30.6, "In": 36.1}}, "ground_state": {"method": "r²SCAN", "program": "our DFT code", "energy_above_hull_meV_per_atom": 11, "magnetic_order": "none"}, "notes_on_the_results": {"notes": ["The remaining notes are on the crystal's structure and ground state.", "The crystal's relaxation moved far from the starting structure."]}, "run_times": {"this_property": ["Our DFT code, r²SCAN single point with Bader charges (10 atoms, 484 k-points): 19 s on 4 vCPUs (AMD EPYC)."]}}